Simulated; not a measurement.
{"fragment": "MoO2(C2H5)Cl", "formula": "MoC2H5O2Cl", "face": "Mo(110)", "about": "Part of a network of reactions for the thermal atomic layer deposition of Mo on itself. The slab was cut from the crystal at rev-vdW-DF2's lattice (a = 3.149 Å), and is 6.7 Å thick, with its lowest 50% of atoms held. In rev-vdW-DF2's tests of this slab with Cl, CO and an adatom, a finer k-mesh than the energies' moved an energy of adsorption by up to 0.03 eV (1.5%), a wider cell (where the site was the same) by 0.02 eV (0.8%), and more held layers by 0.02 eV (0.9%), where the percentages are of those energies' mean size. ", "method": "Plane-wave PAW DFT. rev-vdW-DF2 made the structures and vibrations, from starts that learned potentials proposed, and r²SCAN+rVV10, optB88-vdW and RPBE are single points on those structures. optB88-vdW is close kin to rev-vdW-DF2, so their agreement shows little, and RPBE has no dispersion, so it binds large fragments too weakly. A star marks what is adsorbed. Each fragment is alone in its cell on a clean face, where a film that grows is crowded and rough. Energies are electronic, with no zero-point energy unless they say so. The slab is Mo64, with its lowest 32 atoms held, in a cell of 1.12 nm² by 25 Å, with a dipole correction. Its k-mesh is 2×2 shifted for structures and 3×3 for energies, which are extrapolated from a Gaussian smearing of 0.2 eV. Each energy had a search for lower electronic states. rev-vdW-DF2's also tested for a magnet, and the other methods have spin only where it found one. Free molecules and solids were relaxed in rev-vdW-DF2 too, in cells and meshes of their own, and each method has one cutoff for them and the slab. Atoms count as bonded within 1.22 times the sum of their covalent radii plus 0.1 Å, and hollows of different stacking aren't told apart. Wavenumbers are with the slab held still, so by the reduced mass the stretch of a bond to one of its atoms is too low, by up to about half where that atom is much the lighter.", "search": "The learned potential PET-MAD relaxed 112 starts, which were made by docking it at random sites. It then tried 96 changes to the lowest. Another learned potential relaxed 144 more starts. DFT relaxed 5 of the proposed structures.", "known_errors": ["Against 9 binding energies of H, O and small molecules on Ru, Rh and Ir, derived from measurements, the mean absolute error was 0.33 eV (29% of the mean size) in rev-vdW-DF2, 0.49 (43%) in r²SCAN+rVV10, 0.33 (29%) in optB88-vdW and 0.29 (25%) in RPBE. In rev-vdW-DF2, all of them were too strong. RPBE's error is mostly that of NH₃ and two alkanes, which it binds too weakly or not at all. In rev-vdW-DF2, 7 differences between them of over 0.2 eV (0.61 on average) were 25% off, and 100% had the right sign. So rev-vdW-DF2 missed our pass mark (0.2 eV and 25%, with differences under 50% off and 85% right in sign). Trends between faces are barely tested. No measured case had a halogen, a precursor or a large ligand, or was on Mo or a compound.", "In all 26 whole reactions that were checked against tabulated enthalpies (of metal halides, carbonyls and RuO₄), all four methods put the way from the gaseous precursor to the film too far uphill, by a mean 1.6 to 1.9 eV a molecule (47% to 57% of the mean size). Their spread doesn't show this error, and how it's shared among the steps is unknown.", "A random 75 early fragments were searched again, about three times as hard and from another seed. In rev-vdW-DF2 that found a state over 0.1 eV lower (3% of a mean formation energy) in 6 of them, by at most 0.8 eV. The larger ones among them had had about 50 to 65 starts on PET-MAD, where later ones have 112."], "first_starts_that_became_something_else_on_PET-MAD": {"MoO2(C2H5)* + Cl*": 32, "MoO(C2H5)Cl* + O*": 10, "MoO(C2H5)* + Cl* + O*": 2, "Mo(C2H5)Cl* + 2 O*": 1, "others": 2}, "formation_energy_eV": {"reaction": "Mo(solid) + 2 CH4(g) + HCl(g) + 2 H2O(g) → MoO2(C2H5)Cl* + 4 H2(g)", "rev-vdW-DF2": -2.98, "r²SCAN+rVV10": -3.24, "optB88-vdW": -3.21, "RPBE": -0.77, "range": "2.47 eV, 97% of their mean size (0.26 eV without RPBE)", "signs": "agree"}, "in_rev-vdW-DF2": {"bonded": "Mo to 4 Mo; C to 1 Mo; H to 1 Mo; Cl to 3 Mo; O to 3 Mo (×2)", "bonds_to_the_slab_Å": {"Mo1–Mo(s)": [2.48, 2.54, 2.64, 2.98], "C2–Mo(s)": [2.55], "H4–Mo(s)": [2.08], "Cl9–Mo(s)": [2.72, 2.72, 2.8], "O10–Mo(s)": [2.1, 2.11, 2.18], "O11–Mo(s)": [2.11, 2.12, 2.13]}, "own_bonds_Å": {"Mo1–C2": 2.17, "C2–H4": 1.16, "C2–C5": 1.52, "Mo1–Cl9": 2.52, "Mo1–O10": 2.12, "Mo1–O11": 2.26}, "bader_charge_e": -2.37, "bader_charges_e": {"Mo1": 0.9, "C2": -0.36, "C5": 0.03, "Cl9": -0.62, "O10": -1.1, "O11": -1.12}, "work_function_eV": {"clean": 4.84, "with_it": 4.26}, "d_band_centre_of_the_bonded_atoms_when_clean_eV": -0.21, "largest_move_of_a_slab_atom_Å": 0.23, "wavenumbers_cm-1": "62 87 100 131 146 155 177 215 231 275 277 318 332 343 428 446 451 460 525 861 967 1005 1139 1229 1338 1350 1391 1423 2303 2793 2823 2937 2985", "poses_and_their_eV_above_it_on_the_structures_mesh": [["Mo to 4 Mo; C to 1 Mo; H to 1 Mo; Cl to 3 Mo; O to 3 Mo (×2)", 0.0], ["Mo to 4 Mo; C to 1 Mo; Cl to 3 Mo; O to 3 Mo (×2)", 0.0], ["Mo to 4 Mo; C to 1 Mo; Cl to 2 Mo; O to 3 Mo (×2)", 0.01], ["Mo to 4 Mo; C to 2 Mo; H to 1 Mo; Cl to 3 Mo; O to 3 Mo; O to 2 Mo", 0.08], ["Mo to 4 Mo; Cl to 3 Mo; O to 3 Mo (×2)", 0.12]], "structure_Å": "Mo1 0.00 0.00 1.87; C2 1.98 -0.36 2.67; H3 1.65 -1.08 3.46; H4 2.71 -1.05 2.08; C5 2.83 0.75 3.26; H6 3.74 0.37 3.77; H7 3.17 1.47 2.49; H8 2.26 1.34 3.99; Cl9 -0.37 2.46 2.25; O10 0.23 -2.06 1.40; O11 -2.20 -0.20 1.39; Mo(s) -1.90 1.48 0.12; Mo(s) -1.02 -1.18 -0.06; Mo(s) 0.92 1.51 0.05; Mo(s) 1.77 -1.06 0.23; Mo(s) -0.09 4.04 0.06; Mo(s) -0.01 -3.67 0.08; Mo(s) -3.68 -1.04 0.10"}, "run_times": ["a search for a fragment's poses with the learned potential PET-MAD (75 atoms): 904 s on 16 vCPUs (Intel Xeon).", "relaxations with a learned potential, and not DFT (75 atoms): 31 s on one shared H100.", "rev-vdW-DF2 relaxation of a slab, 6 runs (64 to 75 atoms): 29 to 337 s each on 16 vCPUs (AMD EPYC).", "rev-vdW-DF2 single point on a slab, with a search for lower electronic states, 3 runs (64 to 75 atoms): 20 to 365 s each on 16 vCPUs (AMD EPYC).", "r²SCAN+rVV10 single point on a slab, with a search for lower electronic states, 2 runs (64 to 75 atoms): 166 to 393 s each on 16 vCPUs (AMD EPYC, Intel Xeon).", "optB88-vdW single point on a slab, with a search for lower electronic states, 2 runs (64 to 75 atoms): 41 to 74 s each on 16 vCPUs (AMD EPYC).", "RPBE single point on a slab, with a search for lower electronic states, 2 runs (64 to 75 atoms): 45 to 52 s each on 16 vCPUs (AMD EPYC).", "rev-vdW-DF2 force constants of an adsorbate by finite differences in the DFT code, 2 runs (75 atoms): 618 to 1,582 s each on 16 vCPUs (AMD EPYC, Intel Xeon)."]}